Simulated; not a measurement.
{"formula": "CdC2O4·3H2O", "space_group": "P-1", "property": "refractive index and optical absorption", "method": {"name": "r²SCAN+rVV10 by independent particles, moved to HSE06's gap, without excitons, local fields, phonons or spin–orbit coupling", "program": "dft", "known_error": "In our tests on 54 crystals with direct gaps over 1.2 eV, it missed the refractive index measured below the gap by 3% on average, while Abbe numbers were about a quarter too high, and absorption near the edge was often only half the measured."}, "notes": ["Local fields would lower the index and the absorption most for light polarised perpendicular to its layers. In our tests on four layered semiconductors, that index less the one within the layers was 0.2 to 0.6 too high, so a large birefringence may be half the real one, and a small one many times too small or of the wrong sign.", "Coordinates of k are in the reciprocal axes of the conventional cell.", "The remaining notes are on the crystal's structure and ground state.", "The gap in r²SCAN+rVV10 is typically 20 to 30% too narrow, by our tests."], "values": {"refractive_index_at_long_wavelengths": 1.59, "electronic_permittivity": 2.52, "refractive_index_at_589_nm": 1.6, "refractive_index_at_589_nm_by_polarisation": {"at 44° from b": 1.58, "at 52° from b": 1.6, "at 28° from c": 1.62}, "birefringence_at_long_wavelengths": 0.037, "birefringence_at_589_nm": 0.038, "abbe_number": 56, "onset_of_direct_absorption_at_1_per_μm_eV": 5.59, "onset_above_band_gap_eV": 0.2, "onset_of_direct_absorption_at_10_per_μm_eV": 6.5, "direct_absorption_at_589_nm_per_μm": 0, "efficiency_of_an_ideal_solar_cell_0.5_μm_thick_by_direct_absorption_percent": 0.0}, "structure": {"cell": {"a": 5.98, "b": 6.501, "c": 8.352, "alpha": 74.54, "beta": 73.57, "gamma": 80.73}, "sites": [["Cd", "2i", 0.0497, 0.2978, 0.2049], ["H", "2i", 0.0379, 0.8887, 0.1444], ["H", "2i", 0.2404, 0.0094, 0.5678], ["H", "2i", 0.2815, 0.9023, 0.1683], ["H", "2i", 0.388, 0.7619, 0.4148], ["H", "2i", 0.3968, 0.8386, 0.6808], ["H", "2i", 0.3986, 0.3041, 0.7219], ["C", "2i", 0.0593, 0.3961, 0.5486], ["C", "2i", 0.4325, 0.584, 0.9414], ["O", "2i", 0.0875, 0.3937, 0.6928], ["O", "2i", 0.1183, 0.2424, 0.4771], ["O", "2i", 0.1581, 0.9867, 0.1135], ["O", "2i", 0.2214, 0.5566, 0.9622], ["O", "2i", 0.2867, 0.8552, 0.6087], ["O", "2i", 0.4318, 0.7231, 0.3035], ["O", "2i", 0.459, 0.2673, 0.164]], "relaxed_in": "r²SCAN+rVV10", "starting_structure": "a measured one from the Crystallography Open Database"}, "ground_state": {"method": "r²SCAN+rVV10", "program": "dft", "energy_above_hull_meV_per_atom": 37, "magnetic_order": "none"}, "notes_on_the_results": {"notes": ["Every transition is moved up by 1.35 eV, which makes the least direct gap 5.42 eV, as in HSE06. The band gap in HSE06 is 5.39 eV, and without phonons nothing is absorbed between the two.", "The transition across r²SCAN+rVV10's least direct gap, at the zone-boundary point k = (0, 0.5, 0), is forbidden or nearly so: its Kane energy 2|p|²/m is under 0.01 eV. The first transition at that point whose mean Kane energy is 1 eV or more lies 2.50 eV higher.", "Some polarisation reaches 1 per μm at 5.49 eV, and at 5.83 eV all of them do, a spread of 0.35 eV. The first polarisation lies at 34° from c and the last at 31° from a, 27° apart. In between, the strongest absorption falls back to 1.4 per μm, at 5.71 eV.", "Up to 12 eV, the mean ε₂, smoothed by 0.1 eV, has peaks of 2.0 at 6.9 eV, 2.1 at 9.5 eV and 2.2 at 10.4 eV.", "The onsets share the error of HSE06's gap. In our tests on crystals other than halides to which it gave 4 to 6 eV, HSE06 missed 14 measured band gaps by 0.4 eV on average, nearly always too narrow, and 28 edges of absorption by as much, either way.", "The remaining notes are on the crystal's structure and ground state.", "Its volume ends 5% smaller than in the measured structure from which it began. The calculation leaves out thermal and zero-point expansion.", "The crystal's relaxation began in space group P1 with 32 atoms in the primitive cell, and ended within 0.03 Å of the higher symmetry of space group P-1."]}, "run_times": {"this_property": ["HSE06 single point with band energies (32 atoms, 18 k-points, bands at 11 k-points): 30 s on 16 vCPUs (AMD EPYC).", "r²SCAN+rVV10 single point with independent-particle optics, 2 runs (32 atoms, 60 k-points): 23 s (1 k-point for the optics, 48 empty bands) and 3.1 min (75 empty bands, k·p interpolation between the k-points) on 16 vCPUs (AMD EPYC).", "Together these used 64 vCPU-minutes."]}}